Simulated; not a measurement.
{"formula": "MgGa2Te2Se2", "space_group": "P1", "property": "effective masses", "method": {"name": "r²SCAN+rVV10 without spin–orbit coupling or phonons, as the bare bands' conductivity masses, averaged over each edge's carriers at 300 K", "program": "The DFT code and BoltzTraP2 26.3.1", "known_error": "In our tests against HSE06 with spin–orbit coupling, r²SCAN's mean masses were 8% off for the electrons of 12 semiconductors and 13% off for the holes of nine, which were mostly too light."}, "notes": ["A carrier's mass is the harmonic mean over directions.", "The distance to the next band is the least at one k-point, among the states within 0.1 eV of the edge.", "Spin–orbit coupling on its heavy atoms can change the masses markedly.", "Coordinates of k are in the reciprocal axes of the conventional cell.", "The remaining notes are on the crystal's structure and ground state.", "The gap in r²SCAN+rVV10 is typically 20 to 30% too narrow, by our tests.", "With spin–orbit coupling a gap in r²SCAN+rVV10 is usually too narrow, so it needn't be nearer the real one than the gap without."], "structure": {"cell": {"a": 5.917, "b": 5.981, "c": 6.946, "alpha": 114.32, "beta": 114.44, "gamma": 90.2}, "sites": [["Mg", "1a", 0, 0, 0], ["Ga", "1a", 0.2718, 0.7746, 0.497], ["Ga", "1a", 0.4998, 0.5415, 0.995], ["Te", "1a", 0.1136, 0.16, 0.7195], ["Te", "1a", 0.8678, 0.4167, 0.2758], ["Se", "1a", 0.4026, 0.8986, 0.2599], ["Se", "1a", 0.613, 0.6293, 0.7308]], "relaxed_in": "r²SCAN+rVV10", "starting_structure": "a calculated one from the Open Quantum Materials Database"}, "values": {"electron_mass_mₑ": 0.26, "electron_masses_by_direction_mₑ": {"at 5° from [01−1]": 0.21, "at 17° from a": 0.24, "at 14° from [111]": 0.37}, "electron_density_of_states_mass_mₑ": 0.27, "effective_density_of_conduction_states_at_300_K_per_cm3": 3.5e+18, "conduction_bottom_at": "Γ", "distance_to_the_next_conduction_band_eV": 0.25, "hole_mass_mₑ": 0.71, "hole_masses_by_direction_mₑ": {"at 20° from [01−1]": 0.29, "at 2° from a": 1.6, "at 16° from the normal to the ac plane": 6.2}, "hole_density_of_states_mass_mₑ": 2.1, "effective_density_of_valence_states_at_300_K_per_cm3": 7.7e+19, "valence_top_at": "near k = (0.01, 0.22, 0.09)", "distance_to_the_next_valence_band_eV": 0.12}, "ground_state": {"method": "r²SCAN+rVV10", "program": "dft", "energy_above_hull_meV_per_atom": 37, "magnetic_order": "none"}, "run_times": {"this_property": ["r²SCAN+rVV10 single point with band energies, 5 runs (7 atoms, 4×4×4 k-mesh): from 10 s (bands at 284 k-points) to 17 s (bands at 320 k-points) on 16 vCPUs (AMD EPYC), summing to 71 s.", "r²SCAN+rVV10 single point with band energies (7 atoms, 4×4×4 k-mesh, bands at 1 k-point): 13 s on 4 vCPUs (AMD EPYC).", "BoltzTraP2, band interpolation and Boltzmann transport (7 atoms, 5 bands, 664 irreducible k-points): 12 s on 4 vCPUs (AMD EPYC).", "Together these used 21 vCPU-minutes."]}}